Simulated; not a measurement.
{"formula": "AgAuIn2O4", "space_group": "P-6m2", "property": "plasma frequency and Fermi velocity", "method": {"name": "r²SCAN", "program": "The DFT code and BoltzTraP2 26.3.1", "known_error": "In our tests on 28 metals, its plasma frequencies missed the measured ones by 13% in the median and were mostly too high, most of all in the magnets Fe and FeSn, at 1.7 and 2.6 times the measured."}, "notes": ["BoltzTraP2 interpolated the bands from 400 irreducible k-points. The sums over the Fermi surface are at 300 K, without spin–orbit coupling. The plasma frequency is Drude's, unscreened. All electrons are taken to have one mean free path λ, which isn't calculated. Correlations that make electrons heavier are left out.", "The remaining notes are on the crystal's structure and ground state.", "r²SCAN puts Cu's and Ag's filled d levels too high, so such a compound's gap is typically 0.8 to 1.5 eV too narrow, and can close."], "caution": "Some of these results are doubtful; see the notes after them.", "values": {"plasma_frequency_eV": 0.33, "rms_fermi_velocity_1e5_m_per_s": 1.92, "resistivity_times_mean_free_path_1e-16_ohm_m2": null, "lowest_plasma_frequency_eV": 0.3, "highest_plasma_frequency_eV": 0.35, "resistivity_times_mean_free_path_along_best_axis_1e-16_ohm_m2": 858, "resistivity_times_mean_free_path_along_worst_axis_1e-16_ohm_m2": null}, "structure": {"cell": {"a": 3.301, "c": 12.506}, "sites": [["Ag", "1a", 0, 0, 0], ["Au", "1d", "1/3", "2/3", 0.5], ["In", "2i", "2/3", "1/3", 0.2519], ["O", "2g", 0, 0, 0.1667], ["O", "2h", "1/3", "2/3", 0.336]], "relaxed_in": "r²SCAN", "starting_structure": "a calculated one from the Open Quantum Materials Database"}, "ground_state": {"method": "r²SCAN", "program": "dft", "energy_above_hull_meV_per_atom": 19, "magnetic_order": "none"}, "notes_on_the_results": {"notes": ["The plasma frequency is 0.35 eV in the ab plane and 0.30 along c, with a root mean square of 0.33. On their own k-mesh, these sums have 0.017 states per eV and atom at the Fermi level.", "The resistivity times λ is 858 × 10⁻¹⁶ Ω m² in the ab plane and 1600 along c, with a harmonic mean of 1000. A product of over 999 isn't given as a value, since it is only rough, and the k-mesh's noise can make it far too low.", "In this method it has few carriers, whose number rests on a slight overlap of the bands, so these figures are only rough.", "The remaining notes are on the crystal's structure and ground state.", "Spin–orbit coupling takes the ground state's density of states at the Fermi level from 0.02 to 0.11 per eV per atom."]}, "run_times": {"this_property": ["r²SCAN single point with band energies, 2 runs (8 atoms, 576 k-points): 18 s (bands at 72 k-points) and 30 s (bands at 176 k-points) on 4 vCPUs (AMD EPYC).", "r²SCAN single point with band energies, 3 runs (8 atoms, 576 k-points): from 16 s (bands at 400 k-points) to 18 s (bands at 320 k-points) on 16 vCPUs (AMD EPYC), summing to 51 s.", "BoltzTraP2, band interpolation and Boltzmann transport, 3 runs (8 atoms, 2 bands): from 2 s (72 irreducible k-points) to 4 s (400 irreducible k-points) on 4 vCPUs (AMD EPYC), summing to 8 s.", "Together these used 17 vCPU-minutes."]}}